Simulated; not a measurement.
{"formula": "Y4OsBr4", "space_group": "C2/c", "property": "electronic permittivity and Born charges", "method": {"name": "HSE06 perturbation theory, with the ions held, on the structure from r²SCAN+rVV10", "program": "dft", "known_error": "In our tests of HSE06 on 19 crystals without moments, the electronic permittivity was typically 2% from the measured one, and at worst 35% too low."}, "notes": ["The indices and the reflectance, at normal incidence, hold well below the gap and above the vibrations, and the polarisability is by Clausius and Mossotti's relation. A single permittivity is a mean over directions, and the single index and the reflectance follow from the mean electronic permittivity. The principal indices are listed lowest first, and the birefringence is their spread.", "Tensors have x along a and y in the plane of a and b, and a Born tensor is that of the atom at its site's listed position, with a row for each direction of the field. An element's sites are numbered in the structure's order.", "The structure's stability wasn't tested in HSE06.", "The values leave out spin–orbit coupling.", "The remaining notes are on the crystal's structure and ground state.", "With spin–orbit coupling a gap in r²SCAN+rVV10 is usually too narrow, so it needn't be nearer the real one than the gap without."], "caution": "Some of these results are doubtful; see the notes after them.", "structure": {"cell": {"a": 12.519, "b": 12.398, "c": 6.568, "beta": 90.88}, "sites": [["Y", "8f", 0.0764, 0.1763, 0.4899], ["Y", "8f", 0.1751, 0.0763, 0.0101], ["Os", "4e", 0, 0.9945, 0.25], ["Br", "8f", 0.1184, 0.3045, 0.0947], ["Br", "8f", 0.1933, 0.388, 0.5964]], "relaxed_in": "r²SCAN+rVV10", "starting_structure": "a calculated one from the Materials Project"}, "values": {"electronic_permittivity": 7.07, "refractive_index": 2.66, "principal_refractive_indices": [2.512, 2.518, 2.928], "birefringence": 0.416, "reflectance_below_the_gap": 0.206, "electronic_polarisability_Å3_per_formula_unit": 40.7, "electronic_permittivity_tensor": [[6.34, 0, -0.07], [0, 6.31, 0], [-0.07, 0, 8.57]], "born_charges_e": [{"site": "Y1", "mean": 2.73, "tensor": [[2.46, 0.78, -0.06], [0.6, 2.64, -0.29], [-0.05, -0.11, 3.1]]}, {"site": "Y2", "mean": 2.71, "tensor": [[2.62, 0.65, 0.01], [0.75, 2.41, 0.43], [0.18, 0.19, 3.09]]}, {"site": "Os", "mean": -4.86, "tensor": [[-3.46, 0, -0.07], [0, -3.43, 0], [-0.28, 0, -7.69]]}, {"site": "Br1", "mean": -1.5, "tensor": [[-1.62, -0.94, 0.06], [-1.02, -1.71, -0.09], [0.2, 0.21, -1.17]]}, {"site": "Br2", "mean": -1.51, "tensor": [[-1.72, -0.99, 0.03], [-0.96, -1.62, -0.02], [-0.18, -0.19, -1.18]]}]}, "ground_state": {"method": "r²SCAN+rVV10", "program": "dft", "energy_above_hull_meV_per_atom": 0, "magnetic_order": "none"}, "notes_on_the_results": {"notes": ["Where the gap without exact exchange is narrow or closed, as it is here, HSE06's electronic permittivity can be far off.", "The remaining notes are on the crystal's structure and ground state.", "At its size, the gap in r²SCAN+rVV10 is typically 20 to 40% too narrow, by our tests, and can be under half the real one."]}, "run_times": {"this_property": ["HSE06 single point (18 atoms, 16 k-points): 24 s on 16 vCPUs (AMD EPYC).", "HSE06 DFPT permittivity and Born charges with their ground state (18 atoms, 16 k-points, further k-points of its own for the field's response): 1.9 min on 32 vCPUs (AMD EPYC).", "Together these used 68 vCPU-minutes."]}}